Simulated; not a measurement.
{"formula": "Rb2LaCeSe4", "space_group": "P2/m", "property": "refractive index and optical absorption", "method": {"name": "r²SCAN+rVV10 by independent particles, moved to HSE06's gap, without excitons, local fields, phonons or spin–orbit coupling", "program": "dft", "known_error": "We have no test on magnets, and in our tests on 54 other crystals with direct gaps over 1.2 eV, it missed the refractive index measured below the gap by 3% on average."}, "notes": ["Spin–orbit coupling, which is left out, splits a partly filled f shell, and may change the gap and this spectrum markedly.", "The onsets share the error of HSE06's gap. We have no test on such magnets, and in our tests on 44 magnetic insulators of 3d metals HSE06 missed the measured gap by 0.7 eV on average.", "The remaining notes are on the crystal's structure and ground state.", "r²SCAN leaves the 4f electron of trivalent Ce at the Fermi level, which can make an insulator a metal. A partly filled 4f shell has several states in r²SCAN, and a calculation can end in one that is up to 0.1 eV per atom above the lowest.", "r²SCAN+rVV10 can choose the wrong magnetic order, or give one to a crystal that really has none."], "caution": "Some of these results are doubtful; see the notes after them.", "structure": {"cell": {"a": 7.651, "b": 4.417, "c": 8.28, "beta": 107.94}, "sites": [["Rb", "1a", 0, 0, 0], ["Rb", "1e", 0.5, 0.5, 0], ["La", "1f", 0, 0.5, 0.5], ["Ce", "1g", 0.5, 0, 0.5], ["Se", "2m", 0.2371, 0, 0.7045], ["Se", "2n", 0.2678, 0.5, 0.2966]], "relaxed_in": "r²SCAN+rVV10", "starting_structure": "a calculated one from the Alexandria database"}, "values": {"refractive_index_at_long_wavelengths": 2.06, "electronic_permittivity": 4.26, "refractive_index_at_589_nm": 2.13, "refractive_index_at_589_nm_by_polarisation": {"perpendicular to the ab plane": 2.05, "along b": 2.16, "along a": 2.17}, "birefringence_at_long_wavelengths": 0.095, "birefringence_at_589_nm": 0.112, "abbe_number": 22, "onset_of_direct_absorption_at_1_per_μm_eV": 3.53, "onset_above_band_gap_eV": 0.51, "onset_of_direct_absorption_at_10_per_μm_eV": 4.88, "direct_absorption_at_589_nm_per_μm": 0, "efficiency_of_an_ideal_solar_cell_0.5_μm_thick_by_direct_absorption_percent": 2.0}, "ground_state": {"method": "r²SCAN+rVV10", "program": "dft", "energy_above_hull_meV_per_atom": 0, "magnetic_order": "antiferromagnetic", "kind_of_order_is_decided_in_this_method": false}, "notes_on_the_results": {"notes": ["Every transition is moved up by 1.96 eV, which makes the least direct gap 3.01 eV, as in HSE06. That is also its band gap.", "The transition across r²SCAN+rVV10's least direct gap is forbidden or nearly so: its Kane energy 2|p|²/m is under 0.01 eV. The first transition at that point whose mean Kane energy is 1 eV or more lies 2.54 eV higher.", "Direct absorption that is under 1 per μm, but can still matter in a thick piece, begins at the least direct gap of 3.01 eV.", "Some polarisation reaches 1 per μm at 3.04 eV, but from 4.01 to 4.69 eV none does, and only at 4.72 eV do they all. The first polarisation lies nearly perpendicular to the bc plane and the last nearly perpendicular to the ab plane, 75° apart. In between, the strongest absorption falls back to 0.17 per μm, at 4.42 eV.", "Up to 10 eV, the mean ε₂, smoothed by 0.1 eV, has peaks of 6.1 at 5.6 eV and 7.6 at 8.3 eV.", "Sunlight (AM1.5G) offers 1.8 mA/cm² above the band gap of 3.01 eV, of which a film 500 nm thick on a mirror, with no reflection at its front, absorbs 0.8. With only the radiative loss of a perfect absorber with that gap, a film's efficiency would be 2.0%. That is as uncertain as the absorption near the edge.", "The shift exceeds the gap that it corrects, so the strength of the absorption near the edge is uncertain. Where that absorption is strong, the index is uncertain too, even at long wavelengths. In a magnet one shift for all transitions is crude, and those within an ion's own shell, which colour many such crystals, are missing. r²SCAN+rVV10 misplaces the f levels of La and Ce, so the transitions from or to them are unreliable.", "A weaker band lies below the main absorption, and the onset at 1 per μm may be either's.", "The remaining notes are on the crystal's structure and ground state.", "The magnetic order is undecided, since the lowest states are too close to rank with confidence.", "The gap depends on the order: in r²SCAN+rVV10 and on the same k-points, another state, with a net moment of 1.0 μB per formula unit, has a gap that is 0.08 eV narrower.", "Beside the open 4f shell of trivalent Ce, the gap in r²SCAN+rVV10 usually opens at the 4f levels, and one of this size was typically a third of HSE06's in our tests."]}, "run_times": {"this_property": ["HSE06 single point with band energies (16 atoms, 16 k-points, bands at 8 k-points, spin-polarised): 12 min on 16 vCPUs (AMD EPYC).", "r²SCAN+rVV10 single point with independent-particle optics, 2 runs (16 atoms, 80 k-points, spin-polarised): 2.2 min (1 k-point for the optics, 75 empty bands) and 27 min (140 empty bands, k·p interpolation between the k-points) on 16 vCPUs.", "Together these used 11 vCPU-hours."]}}